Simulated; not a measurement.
{"property": "formation energy and charge levels of a defect in a 2D semiconductor or insulator", "host": "monolayer HfS₂ (1T)", "formula": "HfS2", "defect": "Hf on a site of S beside a vacancy on a site of S across the layer", "symbol": "Hf_S–v_S(across)", "series": ["Atoms on a site of S, beside a vacancy on a site of S across the layer, in monolayer HfS₂, with what is put in changing", "Monolayers with Hf on the site of an anion beside a vacancy on the site of an anion across the layer, with the host changing"], "method": "Plane-wave PAW DFT in our DFT code, on a free-standing monolayer that repeats only in its plane, with no symmetry and no vibrations. r²SCAN+rVV10 made 98 rough relaxations in a cell of 36 sites at one k-point, from different sites, remade bonds, random moves and net spins, and from the lowest neutral shapes among 120 relaxations in a learned potential. The search had no starts from the learned potential PET-MAD. In 3,051 other cases its starts gave a neutral form over 0.1 eV (4% of a typical gap) below the other first starts' in 1.0%, and such a form of another defect in 2.4%. That test covered only neutral states. r²SCAN+rVV10 relaxed the lowest few at each charge in the main cell of 108 sites at Γ, and HSE06, which has no dispersion here, relaxed the lowest few of those, and each charge's shape at the next. r²SCAN+rVV10 also tried HSE06's lowest. rev-vdW-DF2 relaxed only r²SCAN+rVV10's lowest, or failing that HSE06's. Each of these three functionals has its own lattice, which is held. Forces were brought under 0.025 eV/Å. The charges from −2 to +2 were tried. The screened hybrid is a single point on HSE06's structure. It is r²SCAN with a share of exact exchange that follows the sheet's calculated screening, from 10% at short range to 100% at long range. Spin–orbit coupling is only in the values that name it, which are single points with any moment along the normal. Each listed charge's lowest state in the main cell was tested by our DFT code's search for lower electronic states. A charged cell is corrected to a lone defect by our own form of the dielectric-slab correction (after Komsa and others, Phys. Rev. X 4, 031044), with r²SCAN+rVV10's static polarisabilities and the far atoms' potentials.", "lab_check_and_known_error": "This kind missed its lab check for levels, sites and ionisation energies, and passed it for the type of doping. The levels were measured by tunnelling in Mo and W dichalcogenides on substrates, while these sheets are free, and are themselves uncertain by 0.1 to 0.35 eV. With spin–orbit shifts added, HSE06's one-electron levels missed 21 measured depths by 0.30 eV on average (14% of the gap, against a mark of 10%), mostly by being shallower, and ordered 87% of clearly different pairs rightly. Its charge transition levels missed 12 by 0.29 eV (15%), the screened hybrid's by 0.27 (14%), and both ordered only 55% rightly. HSE06 had the measured type of doping in 24 of 26 cases, and the site, shape or spin in 10 of 14, some of them measured on thicker crystals, and two hosts' ionisation energies missed by 3% on average. Before doubtful measurements were set aside those were 25 of 29, 10 of 15 and, for three hosts, 6%. No formation energy was checked against a measurement. In r²SCAN+rVV10, and mostly in Mo and W dichalcogenides, a cell about twice as large moved formation energies and levels by 0.02 eV on average (under 1% of the mean energy or gap), though a shallow carrier's can move by 0.2. In that functional VASP repeated 49 formation energies to 0.02 eV on average (0.7% of their mean size), and 99 levels to under 0.01 eV (0.3% of the gap). In 59 cases from across this kind, a search with three times the starts found an HSE06 state that was over 0.1 eV lower (4% of a typical gap) at 10 of 195 charges, by up to 0.85 eV, though at none in a Mo or W dichalcogenide.", "definitions": "A defect counts as named while its guests stay near their sites and no other atom leaves its own by most of a bond. Other defects of the same atoms, such as swaps, weren't searched in full. Charge transition levels are thermodynamic, between the lowest shapes and spins found at each charge, and include the weakly screened energy of charging a sheet in vacuum. Of the band gaps, only the screened hybrid's and G₀W₀'s have that energy too, so a level just beyond another method's edge (a negative depth) can be inside a free sheet's gap. The screened hybrid's depths can be a few tenths of an eV too large, as its gap is mostly wider than G₀W₀'s and lacks spin–orbit coupling. A substrate or a dielectric would narrow the gap, and make donors and acceptors shallower. A carrier spreads over the cell if its mean weight on the outer half of the atoms is over 60% of that on all. A charge that is only such a carrier isn't counted, and a method that doesn't hold a charge has no value for its levels. A defect that is positive at mid-gap acts as a donor, and one that is negative as an acceptor, while a neutral one may still be a deep trap. There two charges are given where a level lies within 0.1 eV, and a neutral defect's spread carrier counts as given up. The screening length is 2π times the in-plane polarisability. One-electron levels are Kohn–Sham eigenvalues above that method's valence band, aligned by the far atoms with no charge correction. They're among the ten bands on either side of the last filled one, less those that spread over the cell. Without spin or spin–orbit coupling each holds two electrons. HSE06's solid reservoirs have r²SCAN+rVV10's cells, which are scaled to its own minimum unless they hold layers, chains or molecules. In a limit that is rich in one of the host's elements, the monolayer sets the other's, and no further compound is considered. A method in which the monolayer is unstable against its elements has no such limits. Heights count from the bent sheet, and nearest atoms are in Å from the defect's middle, with z along the normal. Moments are Hirshfeld's. A small v is a vacancy.", "notes": ["Hf_S–v_S(across)(+2) has another spin within 0.05 eV in HSE06, so its spin is undecided.", "Hf_S–v_S(across)(-1) is counted, in r²SCAN+rVV10 and the runs that start from it, with another shape. There: One Hf lies 0.73 Å beyond the sheet's outer plane of atoms, bridging two atoms, with 2 S at 2.45 Å and 4 Hf at 2.85, 2.91, 3.35 and 4.19 Å. A site of S is empty, and around it Hf–Hf is 3.34, 3.62 and 3.64 Å, against 3.63 Å in the perfect sheet. A site of S is empty, and around it Hf–Hf is 3.64, 3.80 and 3.86 Å, against 3.63 Å in the perfect sheet. The two sites are 3.57 Å apart. The sheet bends by 0.2 Å across the cell.", "In HSE06 the level to the charge -2 lies well inside the conduction band, and isn't listed.", "The charge +3 wasn't tried, and may be stable too."], "host_values": {"lattice_constants_Å": {"HSE06": [3.649], "r²SCAN+rVV10": [3.633], "rev-vdW-DF2": [3.629]}, "bonds_in_HSE06_Å": {"Hf–S": [2.55]}, "band_gap_eV": {"HSE06": 2.18, "screened hybrid": 3.05, "r²SCAN+rVV10": 1.63, "rev-vdW-DF2": 1.22, "r²SCAN+rVV10 with spin–orbit coupling": 1.56, "G₀W₀ from r²SCAN, on HSE06's structure": 3.04}, "valence_band_from_the_vacuum_eV": {"HSE06": -7.06, "screened hybrid": -7.5, "r²SCAN+rVV10": -6.71, "rev-vdW-DF2": -6.52, "r²SCAN+rVV10 with spin–orbit coupling": -6.64}, "static_screening_length_in_r²SCAN+rVV10_Å": 101.8, "carriers_trapped_by_the_perfect_sheet": {"about": "In the same cells and methods, the sheet with no defect was searched for a pair of holes or of electrons that traps itself, from joined atoms and broken bonds, and in HSE06 for a single carrier, from a few distortions. A positive depth means that they are lower trapped than in the band, and a negative one that the state is metastable. No barrier to trapping was calculated, and none of this was checked against a measurement.", "states": [{"carriers": "two holes", "structure_in_HSE06": "Of the host's atoms, these have drawn together: S–S from 3.65 to 2.09 Å. Of the host's atoms, these have drawn apart: Hf–S from 2.55 to 3.66 Å (×2). The sheet bends by 0.2 Å across the cell.", "transition": "(+2/0)", "above_the_valence_band_eV": {"HSE06": -0.27, "screened hybrid": 0.06, "r²SCAN+rVV10": -0.7}}]}, "formation_energy_eV_per_formula_unit": {"HSE06": -5.32, "r²SCAN+rVV10": -5.21, "rev-vdW-DF2": -4.72}}, "formation_energy_when_neutral_eV": {"caution": "Some of these results are doubtful; see the notes after them.", "from hcp Hf and α-S": {"HSE06": 9.27, "r²SCAN+rVV10": 9.41, "rev-vdW-DF2": 8.4}, "Hf-rich": {"HSE06": 3.95, "r²SCAN+rVV10": 4.2, "rev-vdW-DF2": 3.68}, "S-rich": {"HSE06": 14.58, "r²SCAN+rVV10": 14.61, "rev-vdW-DF2": 13.11}, "notes_on_the_results": {"caution": ["The defect overlaps its images, so this value depends on the cell's size. In r²SCAN+rVV10 it moves by +0.13 eV from Γ to the zone's boundary."]}}, "energy_to_part_it_into_its_two_neutral_defects_eV": {"HSE06": 0.34, "r²SCAN+rVV10": 0.09, "rev-vdW-DF2": -0.23}, "charge_with_the_Fermi_level_at_mid_gap": {"HSE06": "+2", "screened hybrid": "+2", "r²SCAN+rVV10": "+2 or +1", "rev-vdW-DF2": "+1"}, "charges_stable_within_the_gap": {"HSE06": [2, 1, 0], "screened hybrid": [2, 1, 0, -1]}, "charge_transition_levels": [{"transition": "(+2/+1)", "from_the_vacuum_eV": {"HSE06": -5.73, "screened hybrid": -5.73, "r²SCAN+rVV10": -5.81, "rev-vdW-DF2": -6.09, "r²SCAN+rVV10 with spin–orbit coupling": -5.81}, "above_the_valence_band_eV": {"HSE06": 1.32, "screened hybrid": 1.76, "r²SCAN+rVV10": 0.9, "rev-vdW-DF2": 0.43, "r²SCAN+rVV10 with spin–orbit coupling": 0.83}, "below_the_conduction_band_eV": {"HSE06": 0.86, "screened hybrid": 1.29, "r²SCAN+rVV10": 0.73, "rev-vdW-DF2": 0.79, "r²SCAN+rVV10 with spin–orbit coupling": 0.74}}, {"transition": "(+1/0)", "from_the_vacuum_eV": {"HSE06": -5.35, "screened hybrid": -5.35, "r²SCAN+rVV10": -5.4, "rev-vdW-DF2": -5.57, "r²SCAN+rVV10 with spin–orbit coupling": -5.4}, "above_the_valence_band_eV": {"HSE06": 1.7, "screened hybrid": 2.15, "r²SCAN+rVV10": 1.31, "rev-vdW-DF2": 0.95, "r²SCAN+rVV10 with spin–orbit coupling": 1.25}, "below_the_conduction_band_eV": {"HSE06": 0.48, "screened hybrid": 0.91, "r²SCAN+rVV10": 0.32, "rev-vdW-DF2": 0.27, "r²SCAN+rVV10 with spin–orbit coupling": 0.32}}, {"transition": "(0/-1)", "caution": "Some of these results are doubtful; see the notes after them.", "from_the_vacuum_eV": {"HSE06": -4.78, "screened hybrid": -4.75, "r²SCAN+rVV10": -4.75, "r²SCAN+rVV10 with spin–orbit coupling": -4.74}, "above_the_valence_band_eV": {"HSE06": 2.28, "screened hybrid": 2.74, "r²SCAN+rVV10": 1.96, "r²SCAN+rVV10 with spin–orbit coupling": 1.9}, "below_the_conduction_band_eV": {"HSE06": -0.09, "screened hybrid": 0.31, "r²SCAN+rVV10": -0.33, "r²SCAN+rVV10 with spin–orbit coupling": -0.34}, "notes_on_the_results": {"caution": ["The defect overlaps its images, so this value depends on the cell's size. In r²SCAN+rVV10 it moves by +0.14 eV from Γ to the zone's boundary. At the charge -1, r²SCAN+rVV10 has another shape or spin than HSE06, and rev-vdW-DF2 starts from that. At the charge -1 the carrier is lower when spread over the cell in r²SCAN+rVV10, where a higher state that holds it is counted."]}}], "agreement_of_the_methods": "HSE06, r²SCAN+rVV10 and rev-vdW-DF2 agree on the sign of the formation energy from the elements, and span 1.01 eV, or 11% of the largest. HSE06, screened hybrid, r²SCAN+rVV10 and rev-vdW-DF2 disagree on its charge at mid-gap, though a level lies close to there. From the vacuum, the 4 functionals' (+2/+1) levels span 0.36 eV, or 16% of HSE06's gap. From the vacuum, the 4 functionals' (+1/0) levels span 0.22 eV, or 10% of HSE06's gap. From the vacuum, the 3 functionals' (0/-1) levels span 0.03 eV, or 1% of HSE06's gap.", "states": [{"charge": 2, "method": "HSE06", "net_spin_μB": 2, "structure": "One Hf lies 0.46 Å outwards and 1.36 Å sideways from a site of S, with 2 S at 2.50 Å and 4 Hf at 2.89 (×2), 3.36 and 3.99 Å. A site of S is empty, and around it Hf–Hf is 3.89 and 3.91 (×2) Å, against 3.65 Å in the perfect sheet. The two sites are 3.55 Å apart. The sheet bends by 0.2 Å across the cell.", "largest_moments_μB": ["Hf 0.92", "Hf 0.24", "Hf 0.24", "Hf 0.07", "S 0.06", "S 0.06", "Hf 0.06"], "Bader_charges_e": ["Hf +0.56"], "one_electron_levels_in_the_gap_eV": {"HSE06": ["0.59: up, filled, 75% on Hf, 25% on S", "0.98: up, filled, 66% on Hf, 34% on S", "1.31: up, filled, 65% on Hf, 35% on S", "0.08: down, filled, 70% on Hf, 30% on S", "1.29: down, filled, 68% on Hf, 32% on S", "2.12: down, empty, 59% on Hf, 41% on S"], "r²SCAN+rVV10 with spin–orbit coupling": ["0.36: filled", "0.76: filled", "1.04 (×2): filled", "1.50: empty"]}, "charge_correction_eV": 2.12, "nearest_atoms": ["Hf 0.18 -0.10 1.81", "S 0.70 -2.53 1.47", "S 2.54 0.66 1.47", "Hf 0.83 1.77 -0.29", "Hf -1.12 -1.60 -0.29", "Hf -2.84 1.64 -0.13", "Hf 2.76 -1.59 0.25", "S 2.63 -3.51 -1.35", "S 4.36 -0.52 -1.35", "S -4.55 0.54 1.34", "S -2.74 3.67 1.34", "S 0.79 3.64 1.28", "S -2.76 -2.50 1.28", "S -2.82 -0.44 -1.62", "S -1.03 2.67 -1.62", "S 2.74 2.67 -1.57", "S -0.94 -3.71 -1.57"], "next_states_found": [{"higher_by_eV": {"HSE06": 0.02}, "net_spin_μB": 0, "structure": "One Hf lies 0.47 Å outwards and 1.37 Å sideways from a site of S, with 2 S at 2.48 Å and 4 Hf at 2.90 (×2), 3.40 and 4.02 Å. A site of S is empty, and around it Hf–Hf is 3.89 Å, against 3.65 Å in the perfect sheet. The two sites are 3.55 Å apart. The sheet bends by 0.2 Å across the cell. Its moments are opposed (a broken-symmetry state), so this isn't a true gap between multiplets."}, {"higher_by_eV": {"HSE06": 0.08}, "net_spin_μB": 0, "structure": "One Hf lies 0.50 Å beyond the sheet's outer plane of atoms, bridging two atoms, with 2 S at 2.45 Å and 4 Hf at 2.92 (×2), 3.38 and 4.18 Å. A site of S is empty, and around it Hf–Hf is 3.77 (×2) and 3.89 Å, against 3.65 Å in the perfect sheet. A site of S is empty, and around it Hf–Hf is 3.86 (×2) and 3.89 Å, against 3.65 Å in the perfect sheet. The two sites are 3.55 Å apart. The sheet bends by 0.2 Å across the cell."}]}, {"charge": 1, "method": "HSE06", "net_spin_μB": 1, "structure": "One Hf lies 0.48 Å beyond the sheet's outer plane of atoms, bridging two atoms, with 2 S at 2.46 Å and 4 Hf at 2.91 (×2), 3.28 and 4.13 Å. A site of S is empty, and around it Hf–Hf is 3.75 (×2) and 3.92 Å, against 3.65 Å in the perfect sheet. A site of S is empty, and around it Hf–Hf is 3.86 (×2) and 3.92 Å, against 3.65 Å in the perfect sheet. The two sites are 3.55 Å apart.", "largest_moments_μB": ["Hf 0.32", "Hf 0.10", "Hf 0.10", "Hf 0.06", "Hf 0.05"], "Bader_charges_e": ["Hf +0.60"], "one_electron_levels_in_the_gap_eV": {"HSE06": ["0.09: up, filled, 70% on Hf, 30% on S", "1.18: up, filled, 68% on Hf, 32% on S", "1.38: up, filled, 77% on Hf, 23% on S", "1.47: up, filled, 63% on Hf, 37% on S", "0.20: down, filled, 73% on Hf, 27% on S", "1.38: down, filled, 67% on Hf, 33% on S", "1.46: down, filled, 77% on Hf, 23% on S", "2.12: down, empty, 60% on Hf, 40% on S"], "r²SCAN+rVV10 with spin–orbit coupling": ["0.03: filled", "0.88: filled", "1.09 (×2): filled", "1.12: filled", "1.17: filled"]}, "charge_correction_eV": 0.61, "nearest_atoms": ["Hf 0.23 -0.14 1.83", "S 0.66 -2.53 1.44", "S 2.52 0.69 1.44", "Hf -1.13 -1.62 -0.28", "Hf 0.84 1.78 -0.28", "Hf -2.91 1.68 -0.14", "Hf 2.70 -1.56 0.21", "S -2.78 3.69 1.36", "S -4.58 0.56 1.35", "S 2.63 -3.52 -1.39", "S 4.36 -0.51 -1.39", "S 0.77 3.68 1.29", "S -2.80 -2.51 1.29", "S -1.05 2.67 -1.58", "S -2.84 -0.42 -1.58", "S -0.97 -3.72 -1.57", "S 2.74 2.70 -1.57"], "next_states_found": [{"higher_by_eV": {"HSE06": 0.15}, "net_spin_μB": 3, "structure": "One Hf lies 0.52 Å beyond the sheet's outer plane of atoms, bridging two atoms, with 2 S at 2.48 Å and 4 Hf at 2.90 (×2), 3.26 and 4.12 Å. A site of S is empty, and around it Hf–Hf is 3.69 (×2) and 3.79 Å, against 3.65 Å in the perfect sheet. A site of S is empty, and around it Hf–Hf is 3.75 (×2) and 3.79 Å, against 3.65 Å in the perfect sheet. The two sites are 3.55 Å apart."}, {"higher_by_eV": {"HSE06": 0.24}, "net_spin_μB": 1, "structure": "One Hf lies 0.78 Å beyond the sheet's outer plane of atoms, bridging two atoms, with 2 S at 2.45 Å and 3 Hf at 2.83, 3.00 and 3.41 Å. A site of S is empty, and around it Hf–Hf is 3.35, 3.69 and 3.89 Å, against 3.65 Å in the perfect sheet. A site of S is empty, and around it Hf–Hf is 3.89, 4.09 and 4.15 Å, against 3.65 Å in the perfect sheet. The two sites are 3.56 Å apart. The sheet bends by 0.2 Å across the cell."}]}, {"charge": 0, "method": "HSE06", "net_spin_μB": 0, "structure": "One Hf lies 0.47 Å beyond the sheet's outer plane of atoms, bridging two atoms, with 2 S at 2.46 Å and 4 Hf at 2.87 (×2), 3.23 and 4.01 Å. A site of S is empty, and around it Hf–Hf is 3.66 (×2) and 3.87 Å, against 3.65 Å in the perfect sheet. A site of S is empty, and around it Hf–Hf is 3.83 (×2) and 3.87 Å, against 3.65 Å in the perfect sheet. The two sites are 3.55 Å apart. The sheet bends by 0.1 Å across the cell.", "Bader_charges_e": ["Hf +0.53"], "one_electron_levels_in_the_gap_eV": {"HSE06": ["0.19: filled, 73% on Hf, 27% on S", "1.28: filled, 68% on Hf, 32% on S", "1.49: filled, 77% on Hf, 23% on S", "1.60: filled, 64% on Hf, 36% on S"], "r²SCAN+rVV10 with spin–orbit coupling": ["0.01 (×2): filled", "0.99 (×2): filled", "1.16 (×2): filled", "1.29 (×2): filled"]}, "nearest_atoms": ["Hf 0.23 -0.13 1.84", "S 0.63 -2.53 1.46", "S 2.50 0.72 1.46", "Hf -1.10 -1.60 -0.24", "Hf 0.83 1.75 -0.24", "Hf -2.82 1.63 -0.07", "Hf 2.69 -1.55 0.30", "S -2.77 3.69 1.38", "S -4.58 0.55 1.38", "S 4.35 -0.54 -1.35", "S 2.64 -3.50 -1.35", "S -2.80 -2.51 1.31", "S 0.78 3.68 1.31", "S -2.86 -0.43 -1.57", "S -1.05 2.69 -1.58", "S 2.71 2.69 -1.59", "S -0.98 -3.69 -1.59"], "next_states_found": [{"higher_by_eV": {"HSE06": 0.16}, "net_spin_μB": 2, "structure": "One Hf lies 0.52 Å beyond the sheet's outer plane of atoms, bridging two atoms, with 2 S at 2.46 Å and 4 Hf at 2.90 (×2), 3.25 and 4.13 Å. A site of S is empty, and around it Hf–Hf is 3.71 (×2) and 3.82 Å, against 3.65 Å in the perfect sheet. A site of S is empty, and around it Hf–Hf is 3.74 (×2) and 3.82 Å, against 3.65 Å in the perfect sheet. The two sites are 3.55 Å apart."}, {"higher_by_eV": {"HSE06": 0.21}, "net_spin_μB": 0, "structure": "One Hf lies 0.80 Å beyond the sheet's outer plane of atoms, bridging two atoms, with 2 S at 2.43 Å and 3 Hf at 2.86, 2.94 and 3.33 Å. A site of S is empty, and around it Hf–Hf is 3.33, 3.65 and 3.89 Å, against 3.65 Å in the perfect sheet. A site of S is empty, and around it Hf–Hf is 3.89, 4.09 and 4.14 Å, against 3.65 Å in the perfect sheet. The two sites are 3.55 Å apart. The sheet bends by 0.1 Å across the cell."}]}, {"charge": -1, "method": "HSE06", "net_spin_μB": 1, "structure": "One Hf lies 0.48 Å beyond the sheet's outer plane of atoms, bridging two atoms, with 2 S at 2.45 Å and 4 Hf at 2.87 (×2), 3.22 and 4.01 Å. A site of S is empty, and around it Hf–Hf is 3.65 (×2) and 3.83 Å, against 3.65 Å in the perfect sheet. A site of S is empty, and around it Hf–Hf is 3.78 (×2) and 3.83 Å, against 3.65 Å in the perfect sheet. The two sites are 3.55 Å apart.", "largest_moments_μB": ["Hf 0.09", "Hf 0.06", "Hf 0.06"], "Bader_charges_e": ["Hf +0.50"], "one_electron_levels_in_the_gap_eV": {"HSE06": ["0.17: up, filled, 73% on Hf, 27% on S", "1.23: up, filled, 69% on Hf, 31% on S", "1.51: up, filled, 76% on Hf, 24% on S", "1.59: up, filled, 64% on Hf, 36% on S", "1.99: up, filled, 62% on Hf, 38% on S", "0.18: down, filled, 74% on Hf, 26% on S", "1.28: down, filled, 69% on Hf, 31% on S", "1.49: down, filled, 77% on Hf, 23% on S", "1.63: down, filled, 64% on Hf, 36% on S"], "r²SCAN+rVV10 with spin–orbit coupling": ["0.05: filled", "0.13: filled", "0.78: filled", "0.95: filled", "1.11 (×2): filled", "1.16: filled", "1.30: filled", "1.39: filled"]}, "charge_correction_eV": 0.33, "nearest_atoms": ["Hf 0.24 -0.14 1.85", "S 0.64 -2.53 1.46", "S 2.51 0.71 1.46", "Hf -1.08 -1.59 -0.24", "Hf 0.83 1.73 -0.24", "Hf -2.81 1.62 -0.07", "Hf 2.66 -1.54 0.25", "S -2.78 3.70 1.38", "S -4.59 0.56 1.38", "S -2.79 -2.50 1.31", "S 0.77 3.67 1.31", "S 2.64 -3.51 -1.38", "S 4.36 -0.52 -1.38", "S -2.86 -0.43 -1.58", "S -1.06 2.69 -1.58", "S 2.70 2.69 -1.60", "S -0.98 -3.69 -1.60"], "next_states_found": [{"higher_by_eV": {"HSE06": 0.16}, "net_spin_μB": 1, "structure": "One Hf lies 0.75 Å beyond the sheet's outer plane of atoms, bridging two atoms, with 2 S at 2.43 Å and 3 Hf at 2.87, 2.92 and 3.31 Å. A site of S is empty, and around it Hf–Hf is 3.34, 3.63 and 3.66 Å, against 3.65 Å in the perfect sheet. A site of S is empty, and around it Hf–Hf is 3.66, 3.81 and 3.87 Å, against 3.65 Å in the perfect sheet. The two sites are 3.55 Å apart. The sheet bends by 0.2 Å across the cell."}]}], "lowest_neutral_shapes_of_the_search": [{"method": "r²SCAN+rVV10, roughly, in the small cell", "above_the_lowest_eV": 0.0, "net_spin_μB": 0, "structure": "One Hf lies 0.43 Å beyond the sheet's outer plane of atoms, bridging two atoms, with 2 S at 2.46 Å and 4 Hf at 2.87 (×2), 3.23 and 4.01 Å. A site of S is empty, and around it Hf–Hf is 3.68 (×2) and 3.93 Å, against 3.63 Å in the perfect sheet. A site of S is empty, and around it Hf–Hf is 3.86 (×2) and 3.93 Å, against 3.63 Å in the perfect sheet. The two sites are 3.57 Å apart."}, {"method": "r²SCAN+rVV10, roughly, in the small cell", "above_the_lowest_eV": 0.13, "net_spin_μB": 0, "structure": "One Hf lies 0.77 Å beyond the sheet's outer plane of atoms, bridging two atoms, with 2 S at 2.42 and 2.44 Å and 3 Hf at 2.85, 2.94 and 3.34 Å. A site of S is empty, and around it Hf–Hf is 3.37, 3.65 and 3.92 Å, against 3.63 Å in the perfect sheet. A site of S is empty, and around it Hf–Hf is 3.92 and 4.11 (×2) Å, against 3.63 Å in the perfect sheet. The two sites are 3.57 Å apart."}, {"method": "r²SCAN+rVV10, roughly, in the small cell", "above_the_lowest_eV": 0.29, "net_spin_μB": 2, "structure": "One Hf lies 0.68 Å beyond the sheet's outer plane of atoms, bridging two atoms, with 2 S at 2.44 and 2.47 Å and 4 Hf at 2.86, 2.95, 3.38 and 4.07 Å. A site of S is empty, and around it Hf–Hf is 3.40, 3.67 and 3.74 Å, against 3.63 Å in the perfect sheet. A site of S is empty, and around it Hf–Hf is 3.74, 3.93 and 3.99 Å, against 3.63 Å in the perfect sheet. The two sites are 3.56 Å apart."}, {"method": "r²SCAN+rVV10, roughly, in the small cell", "above_the_lowest_eV": 0.39, "net_spin_μB": 4, "structure": "One Hf lies 0.59 Å beyond the sheet's outer plane of atoms, bridging two atoms, with 2 S at 2.47 Å and 3 Hf at 2.90 (×2) and 3.20 Å. A site of S is empty, and around it Hf–Hf is 3.62 and 3.71 (×2) Å, against 3.63 Å in the perfect sheet. A site of S is empty, and around it Hf–Hf is 3.62 Å, against 3.63 Å in the perfect sheet. The two sites are 3.56 Å apart."}], "run_times": ["r²SCAN+rVV10 single point in our DFT code (36 atoms): 14 s on 4 vCPUs (AMD EPYC).", "r²SCAN+rVV10 rough relaxations of the search, up to eight in turn, in our DFT code, 21 runs (35 atoms): 78 to 4,641 s each on 4 vCPUs (AMD EPYC 9755).", "relaxations with a learned potential, and not DFT (35 atoms): 5 s on one shared H100.", "r²SCAN+rVV10 single point in our DFT code, 7 runs (107 to 108 atoms): 43 to 266 s each on 16 vCPUs (AMD EPYC, AMD EPYC 9755, Intel Xeon 6975P-C).", "r²SCAN+rVV10 relaxation in our DFT code, 22 runs (107 atoms): 136 to 711 s each on 16 vCPUs (AMD EPYC 9755, Intel Xeon 6975P-C, Intel Xeon Platinum 8488C).", "HSE06 single point in our DFT code (108 atoms): 17 s on one H200.", "HSE06 relaxation in our DFT code, 19 runs (107 atoms): 12 to 33 s each on one H100.", "HSE06 search for a lower electronic state in our DFT code, 5 runs (107 atoms): 39 to 64 s each on one H100.", "r²SCAN+rVV10 search for a lower electronic state in our DFT code, 6 runs (107 atoms): 589 to 2,769 s each on 16 vCPUs (AMD EPYC 9755).", "screened hybrid single point in our DFT code (108 atoms): 38 s on one H200.", "screened hybrid single point with a search for a lower electronic state in our DFT code, 5 runs (107 atoms): 52 to 156 s each on one H100.", "rev-vdW-DF2 single point in our DFT code (108 atoms): 30 s on 16 vCPUs (AMD EPYC).", "rev-vdW-DF2 relaxation with a search for a lower electronic state in our DFT code, 5 runs (107 atoms): 136 to 646 s each on 16 vCPUs (AMD EPYC 9755, Intel Xeon 6975P-C).", "r²SCAN+rVV10 spin–orbit single point in our DFT code (108 atoms): 22 s on one H100.", "r²SCAN+rVV10 spin–orbit single point with a search for a lower electronic state in our DFT code, 5 runs (107 atoms): 20 to 84 s each on one H100."]}